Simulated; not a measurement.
{"material": "amorphous SiO₂/largely crystalline HfO₂ with an oxide layer of 75% P and 25% Nb", "family": "dipole layers between amorphous silica and largely crystalline hafnia", "design": {"dopant": "Nb", "codopant": "P", "share": 75}, "added_cations_1e14_per_cm2": {"Nb": 1.81, "P": 5.44}, "method": "Learned potentials made this structure. NEP89 quenched the two films, and PET-MAD relaxed them, and then, with every mass set to 25 u, melted the middle of the stack at 5000 K, held it at 3200 K for 4.5 ps, cooled it to 1400 K in 9 ps and then to 100 K, and relaxed it. r²SCAN at 500 eV (PAW, Γ point, dipole correction) then relaxed it for up to 12 steps, towards 0.12 eV/Å. Atoms tagged 0 stayed where the potentials put them, and those tagged 2 moved as one body. The undoped stacks' and crystalline oxides' values were calculated beforehand in the DFT code, with the same PAW files. A threshold shift is the vacuum step of a blank, which is the same stack with a layer of HfO₂, less this stack's. Each film's order is measured by the strongest Bragg peak of its outermost 12 cations, which is 1 in a perfect crystal. With only that many atoms, even a glass has a sizeable peak by chance. They are mostly atoms that are held during the melt, so either film can be less ordered nearer the layer. A cell counts only if a chain of bonds to oxygen joins the silica to the hafnia. By our own rule, a bond is within 1.25 times the sum of two covalent radii, or 3.1 Å for Ag, Cd, Hg, Tl, Pb, Bi and Po. This test wasn't applied to the blank's cells, or to those of the check against measurements. In trials with P alone, no chain of bonds joined the silica to the hafnia in 3 of 16 cells. The shift of such a cell is that of two separate faces with the oxide between them, and not of a bonded gate stack.", "check_against_measurements": "This method missed its check: for six elements, differences between mean shifts were 0.32 V off, where 0.25 was allowed and predicting no change gives 0.44. That supports a large change's direction, and not its size. The other quantities are unchecked. No measured shift was compared for Nb. No measured shift was compared for P.", "limits": "There is no silicon channel, gate metal or fixed charge, and the layer was put at the interface by hand. The potentials have no explicit long-range electrostatics. PET-MAD's energies favour large dipoles more than r²SCAN's do, so it probably exaggerates differences between layers. The slab's free faces can set its gap. The melt's height is fixed by an assumed volume for each oxide, which the added thickness mostly repeats.", "zero_of_the_shifts": "The blank only adds HfO₂ to HfO₂, which should shift nothing, yet its vacuum step lies 0.26 ± 0.05 V from that of the stack with no layer, for an unknown cause. So the zero of these shifts is unsure by about that much, and those from the blank were mostly more negative than the measured ones.", "threshold_shift_of_all_cells_V": {"mean": -0.595, "standard_error": 0.086, "cells": 114, "mean_from_the_stack_with_no_layer": -0.318}, "r2SCAN": {"vacuum_step_hafnia_less_silica_eV": -0.704, "slab_gap_eV": 3.042, "highest_filled_state_shares": {"Si": 0.0, "O": 0.95, "Hf": 0.05, "Nb": 0.0, "P": 0.0}, "lowest_empty_state_shares": {"Si": 0.02, "O": 0.31, "Hf": 0.01, "Nb": 0.66, "P": 0.0}, "threshold_shift_V": -1.438, "largest_force_left_eV_per_angstrom": 0.065, "dopants": {"Nb": {"effective_coordination_number": 4.5, "oxygen_bond_angstrom": 1.912, "share_of_its_oxygens_on_Si": 0.67, "share_of_its_oxygens_on_Hf": 0.22}, "P": {"effective_coordination_number": 3.9, "oxygen_bond_angstrom": 1.536, "share_of_its_oxygens_on_Si": 0.18, "share_of_its_oxygens_on_Hf": 0.64}}, "strongest_Bragg_peak_of_the_outermost": {"Hf": 1.0, "Si": 0.73}, "fewest_bonds_to_cut_to_part_the_films": 6, "Si_O_Si_bridges": 42, "oxygens_on_one_Si": 12, "O_O_bonds": 0}, "structure_from_the_learned_potentials": {"cell_angstrom": [10.5, 10.5, 30.0], "elements": "Si Si O O O Si O Si Si O O Si O O Si O O O O O O Si O O Si Si Si Si O O O Si O O O O Si O Si O O O O O Si O O O Si O O Si O Si O O Si O O O Si O Si O O O O O Si O Si O Hf O Hf O O O O O O O O O Hf Hf Hf Hf O O O O O O O Hf Hf Hf O O O O O Hf Hf O O O O Hf O Hf O O O Hf O Hf Hf O Hf O O Hf O O O O Hf Hf Hf O Hf O O O O O Hf O Hf O O O Nb O O O O O O O O O P O O O O P O O P P O Nb P P O O O O", "tags": "1101001110111000010010110100001001100010000000110111110001011111001110111111111111212121212221121122212222212222121221221212122121211121211112221111111111111111111111111111", "positions_angstrom": [[8.489, 5.061, 13.297], [5.66, 7.483, 9.444], [6.332, 1.3, 5.153], [2.883, 3.567, 13.396], [5.314, 8.679, 8.361], [4.929, 1.329, 6.007], [3.76, 3.289, 10.958], [7.564, 3.716, 10.46], [1.534, 8.734, 12.339], [9.841, 3.925, 6.88], [6.033, 4.28, 10.349], [9.449, 10.062, 12.698], [1.21, 3.165, 11.382], [1.359, 10.039, 5.4], [8.41, 9.022, 7.347], [3.289, 8.158, 5.58], [5.456, 6.79, 6.376], [8.055, 4.522, 11.808], [3.045, 9.826, 7.593], [9.927, 9.384, 6.918], [4.399, 6.595, 9.963], [8.284, 3.799, 7.342], [2.87, 1.165, 12.1], [0.463, 9.97, 12.126], [10.483, 0.13, 6.045], [10.189, 6.414, 11.431], [7.74, 1.018, 5.928], [6.879, 6.454, 7.071], [4.402, 2.863, 6.087], [0.426, 1.409, 6.915], [3.031, 9.149, 11.879], [3.821, 6.833, 6.359], [3.861, 0.31, 5.317], [2.429, 6.124, 13.351], [8.438, 3.802, 14.352], [8.003, 7.577, 6.742], [0.567, 2.962, 7.306], [3.082, 6.84, 7.838], [2.632, 2.742, 11.979], [7.867, 2.301, 6.914], [8.279, 9.181, 8.939], [9.19, 0.723, 5.174], [6.716, 6.516, 8.69], [3.444, 5.372, 5.733], [4.472, 10.071, 8.366], [1.948, 3.514, 6.732], [8.788, 0.939, 13.127], [4.085, 0.012, 9.879], [2.856, 9.693, 5.962], [9.894, 5.815, 12.917], [7.565, 2.139, 10.942], [3.381, 5.758, 8.997], [6.491, 8.16, 10.647], [7.657, 2.761, 15.37], [8.104, 3.951, 8.934], [0.556, 2.949, 8.924], [3.469, 4.04, 6.682], [8.531, 1.697, 16.274], [7.447, 10.14, 6.709], [7.634, 6.281, 13.969], [5.095, 3.937, 11.587], [1.495, 8.576, 13.988], [0.931, 4.072, 10.058], [10.292, 5.149, 10.415], [3.98, 4.497, 8.187], [5.157, 0.792, 7.54], [2.126, 5.134, 9.758], [8.41, 9.652, 11.521], [3.852, 0.012, 11.479], [7.414, 4.981, 6.646], [8.066, 8.53, 10.419], [8.98, 7.259, 10.758], [9.374, 3.991, 19.334], [9.09, 5.423, 20.834], [7.362, 1.423, 20.704], [9.031, 0.197, 20.628], [9.667, 8.036, 21.148], [4.069, 5.007, 14.981], [5.877, 6.602, 21.026], [5.26, 7.214, 15.279], [7.38, 4.626, 19.145], [0.648, 2.553, 16.113], [2.329, 9.545, 24.838], [9.146, 10.232, 17.845], [2.327, 2.861, 23.313], [7.27, 0.341, 17.191], [5.826, 8.11, 23.318], [7.143, 5.158, 21.152], [4.077, 6.706, 22.832], [6.31, 3.131, 21.187], [9.328, 9.541, 24.843], [7.576, 9.228, 23.026], [2.326, 1.485, 24.785], [2.429, 5.233, 21.228], [6.447, 9.597, 18.684], [4.079, 0.196, 24.41], [1.382, 6.479, 17.364], [0.366, 1.373, 20.654], [2.327, 6.735, 24.788], [0.577, 9.228, 23.022], [0.58, 6.707, 22.831], [5.105, 0.747, 16.886], [0.577, 3.978, 23.02], [5.827, 2.862, 23.313], [7.578, 0.194, 24.411], [2.325, 4.293, 24.839], [7.575, 6.708, 22.832], [5.06, 5.523, 17.164], [4.076, 1.457, 22.829], [7.578, 5.445, 24.411], [0.58, 1.456, 22.827], [9.327, 2.861, 23.312], [10.456, 2.23, 18.835], [5.828, 4.29, 24.842], [0.618, 4.801, 19.615], [4.077, 5.445, 24.414], [7.578, 1.457, 22.828], [3.871, 6.615, 20.62], [0.578, 5.444, 24.41], [9.328, 6.732, 24.786], [0.684, 6.532, 20.734], [4.077, 3.979, 23.025], [4.506, 4.711, 19.637], [9.327, 8.111, 23.317], [0.832, 10.358, 19.328], [4.08, 9.231, 23.021], [9.327, 1.481, 24.781], [2.035, 2.506, 20.823], [2.328, 8.111, 23.316], [0.36, 0.888, 17.324], [0.578, 0.196, 24.409], [0.166, 7.43, 18.771], [5.82, 3.819, 18.193], [9.219, 2.7, 21.058], [5.827, 9.539, 24.847], [7.372, 9.106, 16.118], [9.328, 4.291, 24.84], [2.524, 0.839, 17.362], [9.771, 9.136, 19.485], [1.836, 4.266, 17.558], [2.581, 4.046, 19.602], [5.828, 1.479, 24.78], [7.578, 3.979, 23.023], [5.824, 6.73, 24.788], [6.978, 7.967, 14.707], [4.067, 2.577, 18.28], [6.774, 1.676, 14.466], [4.627, 5.181, 12.557], [9.775, 4.307, 17.343], [0.51, 10.229, 15.619], [2.23, 7.814, 21.223], [0.946, 7.456, 11.538], [6.651, 3.495, 16.4], [9.519, 8.957, 14.032], [3.949, 1.096, 17.81], [2.574, 6.389, 18.954], [0.246, 7.787, 16.022], [5.346, 0.279, 12.078], [5.787, 2.911, 12.606], [3.395, 5.061, 13.536], [6.662, 9.1, 13.461], [3.08, 6.911, 16.334], [4.375, 6.194, 16.01], [0.329, 8.862, 14.982], [0.8, 5.173, 15.658], [6.863, 1.315, 12.591], [0.604, 3.993, 16.588], [5.303, 9.757, 19.689], [5.903, 10.472, 20.908], [4.173, 0.25, 19.137], [6.994, 1.876, 18.75], [4.559, 8.501, 19.959]]}, "structure_after_r2SCAN": {"cell_angstrom": [10.5, 10.5, 30.0], "elements": "Si Si O O O Si O Si Si O O Si O O Si O O O O O O Si O O Si Si Si Si O O O Si O O O O Si O Si O O O O O Si O O O Si O O Si O Si O O Si O O O Si O Si O O O O O Si O Si O Hf O Hf O O O O O O O O O Hf Hf Hf Hf O O O O O O O Hf Hf Hf O O O O O Hf Hf O O O O Hf O Hf O O O Hf O Hf Hf O Hf O O Hf O O O O Hf Hf Hf O Hf O O O O O Hf O Hf O O O Nb O O O O O O O O O P O O O O P O O P P O Nb P P O O O O", "tags": "1101001110111000010010110100001001100010000000110111110001011111001110111111111111212121212221121122212222212222121221221212122121211121211112221111111111111111111111111111", "positions_angstrom": [[8.521, 5.208, 13.144], [5.668, 7.488, 9.451], [6.332, 1.3, 5.153], [2.874, 3.62, 13.376], [5.314, 8.679, 8.361], [4.929, 1.329, 6.007], [3.798, 3.155, 11.008], [7.561, 3.679, 10.445], [1.565, 8.764, 12.17], [9.841, 3.925, 6.88], [6.01, 4.151, 10.337], [9.519, 10.155, 12.539], [1.197, 3.194, 11.38], [1.359, 10.039, 5.4], [8.41, 9.022, 7.347], [3.289, 8.158, 5.58], [5.456, 6.79, 6.376], [8.066, 4.607, 11.692], [3.045, 9.826, 7.593], [9.927, 9.384, 6.918], [4.416, 6.597, 9.962], [8.284, 3.799, 7.342], [2.783, 1.142, 12.128], [0.503, 10.006, 11.923], [10.483, 0.13, 6.045], [10.241, 6.467, 11.302], [7.74, 1.018, 5.928], [6.879, 6.454, 7.071], [4.402, 2.863, 6.087], [0.426, 1.409, 6.915], [3.078, 9.16, 11.772], [3.821, 6.833, 6.359], [3.861, 0.31, 5.317], [2.473, 6.169, 13.028], [8.497, 3.948, 14.186], [8.003, 7.577, 6.742], [0.567, 2.962, 7.306], [3.082, 6.84, 7.838], [2.598, 2.73, 12.004], [7.867, 2.301, 6.914], [8.279, 9.181, 8.939], [9.19, 0.723, 5.174], [6.716, 6.516, 8.69], [3.444, 5.372, 5.733], [4.472, 10.071, 8.366], [1.948, 3.514, 6.732], [8.904, 1.032, 13.027], [4.051, 0.086, 9.836], [2.856, 9.693, 5.962], [9.963, 5.876, 12.784], [7.592, 2.112, 10.959], [3.398, 5.762, 9.004], [6.494, 8.17, 10.658], [7.778, 2.94, 15.238], [8.104, 3.951, 8.934], [0.556, 2.949, 8.924], [3.469, 4.04, 6.682], [8.725, 1.984, 16.192], [7.447, 10.14, 6.709], [7.679, 6.475, 13.748], [5.136, 3.809, 11.622], [1.497, 8.614, 13.812], [0.945, 4.082, 10.043], [10.318, 5.203, 10.285], [3.98, 4.497, 8.187], [5.157, 0.792, 7.54], [2.185, 5.101, 9.793], [8.419, 9.753, 11.423], [3.827, 0.075, 11.437], [7.414, 4.981, 6.646], [8.058, 8.562, 10.409], [8.981, 7.304, 10.731], [9.413, 4.218, 18.987], [9.128, 5.62, 20.505], [7.367, 1.618, 20.357], [9.015, 0.401, 20.28], [9.653, 8.25, 20.807], [4.024, 5.189, 14.849], [5.897, 6.798, 20.685], [5.241, 7.419, 14.925], [7.415, 4.808, 18.816], [0.671, 2.78, 15.728], [2.325, 9.733, 24.489], [9.043, 10.42, 17.506], [2.323, 3.049, 22.963], [7.179, 0.583, 16.811], [5.822, 8.298, 22.969], [7.18, 5.368, 20.821], [4.073, 6.894, 22.483], [6.325, 3.334, 20.815], [9.324, 9.729, 24.494], [7.573, 9.416, 22.676], [2.322, 1.672, 24.436], [2.426, 5.431, 20.887], [6.346, 9.825, 18.247], [4.075, 0.383, 24.061], [1.393, 6.633, 17.122], [0.361, 1.549, 20.308], [2.323, 6.923, 24.438], [0.573, 9.416, 22.673], [0.576, 6.895, 22.482], [5.011, 0.95, 16.521], [0.573, 4.166, 22.67], [5.823, 3.049, 22.963], [7.574, 0.382, 24.062], [2.321, 4.481, 24.49], [7.572, 6.896, 22.483], [5.16, 5.818, 16.898], [4.072, 1.645, 22.479], [7.574, 5.632, 24.062], [0.576, 1.644, 22.478], [9.324, 3.048, 22.963], [10.476, 2.463, 18.51], [5.825, 4.477, 24.492], [0.651, 5.061, 19.216], [4.073, 5.633, 24.064], [7.575, 1.644, 22.479], [3.889, 6.818, 20.289], [0.574, 5.632, 24.061], [9.324, 6.919, 24.436], [0.686, 6.753, 20.411], [4.074, 4.167, 22.675], [4.513, 4.904, 19.32], [9.324, 8.298, 22.967], [0.765, 10.55, 18.965], [4.077, 9.419, 22.672], [9.323, 1.668, 24.432], [2.018, 2.702, 20.497], [2.324, 8.299, 22.966], [0.19, 1.153, 16.953], [0.574, 0.383, 24.059], [0.192, 7.637, 18.48], [5.808, 4.013, 17.937], [9.228, 2.906, 20.704], [5.823, 9.727, 24.497], [7.382, 9.134, 15.926], [9.324, 4.479, 24.49], [2.443, 1.096, 17.02], [9.724, 9.324, 19.124], [1.897, 4.434, 17.214], [2.581, 4.228, 19.288], [5.824, 1.667, 24.43], [7.574, 4.167, 22.673], [5.821, 6.918, 24.438], [6.989, 8.179, 14.453], [4.05, 2.776, 17.962], [6.964, 1.621, 14.563], [4.687, 5.122, 12.487], [9.866, 4.578, 16.987], [0.507, 10.373, 15.327], [2.233, 8.022, 20.876], [0.989, 7.511, 11.329], [6.689, 3.673, 16.158], [9.532, 9.018, 13.825], [3.866, 1.308, 17.46], [2.63, 6.583, 18.632], [0.211, 7.938, 15.843], [5.305, 0.39, 12.003], [5.895, 2.873, 12.697], [3.4, 5.119, 13.395], [6.79, 9.546, 13.363], [3.103, 7.17, 16.094], [4.39, 6.443, 15.771], [0.333, 8.973, 14.779], [0.916, 5.372, 15.291], [6.923, 1.236, 12.606], [0.682, 4.207, 16.218], [5.25, 9.978, 19.303], [5.895, 10.684, 20.506], [4.09, 0.44, 18.781], [6.949, 2.03, 18.392], [4.557, 8.703, 19.613]]}, "notes_on_the_results": {"note": "This is one small cell. Its step scatters from cell to cell by 0.6 to 1.2 V, depending on the layer, so only the mean of many is a prediction. A state's shares are as the DFT code divides it among the atoms, and another division would give other shares. In 30 of the 114 cells in the mean, cutting 3 bonds or fewer would part the two films. The other 84 have a mean shift of −0.62 ± 0.10 V."}, "run_times": ["melt and quench of 2 cells with the learned potential PET-MAD, 64 runs (172 atoms): 2,128 to 6,033 s each on 4 vCPUs (AMD EPYC, Intel Xeon).", "r²SCAN relaxation, 127 runs (172 atoms): 105 to 955 s each on 16 vCPUs (AMD EPYC, Intel Xeon).", "HSE06 single point, 3 runs (172 atoms): 422 to 523 s each on 16 vCPUs (AMD EPYC, Intel Xeon)."]}